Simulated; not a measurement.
{"formula": "RbFeMo2O8", "space_group": "P-3m1", "property": "relaxed structure and ground state", "method": {"name": "PBE0", "program": "dft", "in_general": "The crystal is relaxed with density functional theory in a plane-wave PAW code, using PBE0, a hybrid functional with a quarter of exact exchange, with spin. DFT starts from a learned potential's guess (PET-MAD or PET-OMat) where that lies near the starting structure, and from the starting structure too where the guess goes far. A few collinear magnetic orders are tried wherever a moment survives, and the relaxation keeps the starting symmetry unless such an order lowers it. All this is at 0 K, for perfectly ordered crystals, without zero-point energy, spin–orbit coupling, a Hubbard U or long-range dispersion forces. Here r²SCAN relaxes each crystal first and searches its magnetic orders. PBE0 then relaxes it again on a coarser k-mesh, and its energy is corrected to the usual mesh by the change that r²SCAN shows between the two. In HSE06, where we tested it, that leaves an error of about 2 meV per atom in an insulator, and up to 20 in a metal. Where both functionals give a crystal no moments and a gap of over 0.15 eV, and r²SCAN shows that the coarser mesh displaces its structure, that is corrected in the same way."}, "structure": {"cell": {"a": 5.695, "c": 7.7}, "sites": [["Rb", "1a", 0, 0, 0], ["Fe", "1b", 0, 0, 0.5], ["Mo", "2d", "1/3", "2/3", 0.276], ["O", "2d", "1/3", "2/3", 0.0544], ["O", "6i", 0.1629, 0.8371, 0.3468]], "relaxed_in": "PBE0", "starting_structure": "a calculated one from the Materials Project", "before_relaxation": {"space_group": "P-3m1", "cell": {"a": 5.788, "c": 7.877}, "sites": [["Rb", "1a", 0, 0, 0], ["Fe", "1b", 0, 0, 0.5], ["Mo", "2d", "1/3", "2/3", 0.2791], ["O", "2d", "1/3", "2/3", 0.0568], ["O", "6i", 0.1614, 0.8386, 0.3486]]}}, "values": {"volume_Å3_per_atom": 18.02, "density_g_per_cm3": 3.54, "formation_energy_eV_per_atom": -1.998, "band_gap_eV": 4.68, "least_direct_gap_eV": 4.7, "magnetic_order": "antiferromagnetic", "net_spin_moment_μB_per_formula_unit": 0.0, "largest_atomic_spin_moment_μB": 4.09}, "notes_on_the_results": {"notes": ["Relaxed RbFeMo₂O₈: space group P-3m1, 12 atoms in the primitive cell, 18.02 Å³ per atom, 3.54 g/cm³", "Neighbours: Rb has 12 O (6 at 3.12 and 6 at 3.31 Å). Fe has 6 O at 1.99 Å [FeO₆ octahedron]. Mo has 4 O (1 at 1.71 and 3 at 1.77 Å) [MoO₄ tetrahedron]. O1 has 1 Mo at 1.71 Å and 3 Rb at 3.31 Å. O2 has 1 Mo at 1.77 Å, 1 Fe at 1.99 Å (Mo–O–Fe 162°) and 1 Rb at 3.12 Å. The shortest Fe–Mo distance is 3.71 Å, Rb–Fe 3.85 Å and Rb–Mo 3.92 Å.", "Formation energy: −1.998 eV per atom, from bcc Rb (space group Im-3m), ferromagnetic bcc Fe (space group Im-3m), bcc Mo (space group Im-3m) and O₂ molecules.", "Magnetism: undecided, since PBE0 can't rank its best parallel and opposed orders. The results here are for the one that is antiferromagnetic, with no net moment. Spins are opposed in 2/3 of the Fe–Fe pairs at 5.70 Å and in all at 7.70 Å. The spins form alternating (011) layers, 4.2 Å apart. The moments within atomic spheres, whose radii are about 0.4 of each atom's shortest bond and so grow with it, are Fe ±4.09, O2 ±0.06 μB. r²SCAN searched the magnetic orders from five collinear starts, and its best with opposed spins was then relaxed in PBE0, as were parallel spins. In PBE0 it lies 0.6 meV per Fe below them, which is too little to rank them. The order that can't be ranked against this one has a net moment. In r²SCAN itself, the best order with opposed spins lies 3.9 meV per Fe below parallel spins.", "r²SCAN had relaxed the crystal to 17.49 Å³ per atom.", "Band gap (PBE0): 4.68 eV, indirect. The least direct gap is 4.70 eV. That is in the zone of the magnetic cell, which is twice as large as the crystal's primitive cell and folds its bands. On this structure r²SCAN's gap is 2.14 eV, and its least direct gap is 2.18 eV."]}, "run_times": {"this_calculation": ["r²SCAN single point, 11 runs: from 6 s (12 atoms, 36 k-points, light settings) to 19 s (24 atoms, 24 k-points, spin-polarised, light settings) on 4 vCPUs (AMD EPYC), summing to 2.2 min.", "r²SCAN single point, 3 runs (spin-polarised): from 5 s (12 atoms, 288 k-points) to 17 s (24 atoms, 96 k-points) on 16 vCPUs (AMD EPYC), summing to 37 s.", "r²SCAN relaxation (12 atoms, 48 k-points, spin-polarised, 7 steps): 17 s on 4 vCPUs (AMD EPYC).", "PBE0 single point, 2 runs (spin-polarised): 22 s (12 atoms, 48 k-points) and 62 s (24 atoms, 24 k-points) on 16 vCPUs (AMD EPYC).", "PBEsol+U single point, 2 runs (spin-polarised): 8 s (12 atoms, 18 k-points) and 10 s (24 atoms, 9 k-points) on 4 vCPUs.", "PBE0 single point, 2 runs (spin-polarised): 51 s (12 atoms, 48 k-points) and 8.6 min (24 atoms, 24 k-points) on 16 vCPUs (AMD EPYC).", "PBE0 relaxation, 2 runs (spin-polarised): 2.2 min (12 atoms, 48 k-points, 6 steps) and 3.5 min (24 atoms, 24 k-points, 8 steps) on 16 vCPUs.", "r²SCAN single point with band energies, 3 runs (24 atoms, 96 k-points, spin-polarised): from 32 s (bands at 15 k-points) to 51 s (bands at 43 k-points) on 16 vCPUs (AMD EPYC), summing to 2.2 min.", "PBE0 single point with band energies (24 atoms, 30 k-points, bands at 7 k-points, spin-polarised): 88 s on 16 vCPUs (AMD EPYC).", "Together these used 5.7 vCPU-hours."]}}